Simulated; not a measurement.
{"formula": "BaFe2As2", "space_group": "I4/mmm", "property": "optical response and colour of a metal", "method": {"name": "r²SCAN", "program": "dft", "known_error": "In our tests on 21 metals, its reflectance near 633 nm missed the measured one by 4 percentage points in the median, but by 19 to 28 in copper, TiN and AuAl₂, and in an earlier test by 38 in VN."}, "notes": ["The spectrum is that of independent particles, without local fields or spin–orbit coupling. The free electrons' damping isn't calculated, but taken as 0.1 eV. The transitions between bands are smeared by 0.1 eV, and their lifetimes, which would smooth peaks and dips, are left out.", "A reflectance is a flat surface's at normal incidence, and the colour is that of its mirror reflection in daylight. They and ε are means over polarisations. The film is free-standing and has that mean ε, and the sunlight is AM1.5G. The sphere is far smaller than the wavelength, and a value for a range is a mean over photon energy.", "These are the figures of the magnetic order that is given, and can change much with that order. The plasma energy and colour can be far off if the moments are false. Its magnetic order, with its orbitals, has less symmetry than the structure, and so adds to any difference between polarisations. Domains, or warmth, would average that part out.", "The remaining notes are on the crystal's structure and ground state.", "In square sheets of Fe in tetrahedra, r²SCAN gives moments that are too large, and often a gap. Real crystals with such sheets are mostly metals, with smaller moments or, as in FeSe and LiFeAs, no magnetic order.", "r²SCAN can give a metal moments that are too large, or that the real one lacks, and can choose the wrong order."], "caution": "Some of these results are doubtful; see the notes after them.", "values": {"unscreened_plasma_energy_of_free_electrons_eV": null, "polarisation_of_plasmon_and_onset": "none, as they are those of the mean ε", "lowest_plasmon_eV": null, "interband_onset_eV": null, "reflectance_percent": {"450 nm": 40, "550 nm": 44, "633 nm": 46, "650 nm": 47}, "permittivity_at_633_nm": {"ε1": 5.7, "ε2": 16}, "interband_ε2": {"0.5 eV": 6.0, "0.75 eV": 6.4, "1 eV": 4.0, "1.25 eV": 8.2, "1.5 eV": 22, "2 eV": 15, "3 eV": 8.4, "5 eV": 9.0}, "colour_CIELAB": {"L*": 72, "a*": -1, "b*": 4, "C*": 4}, "sunlight_absorbed_by_an_opaque_piece_percent": 57, "daylight_through_a_10_nm_film_percent": 31, "width_of_hyperbolic_range_eV": null, "absorption_of_a_small_sphere_in_water_um2_per_um3": {"400 to 700 nm": 16, "700 to 1350 nm": 2.7}, "mean_interband_ε2_from_800_to_2500_nm": 8.7}, "structure": {"cell": {"a": 4.038, "c": 13.198}, "sites": [["Ba", "2a", 0, 0, 0], ["Fe", "4d", 0, 0.5, 0.25], ["As", "4e", 0, 0, 0.3546]], "relaxed_in": "r²SCAN", "starting_structure": "a measured one from the Crystallography Open Database"}, "measured": ["The measured plasma energy is 1.58 eV, in the basal plane, at 300 K, from a Drude-Lorentz fit of reflectivity, on a single crystal (Drechsler et al., arXiv:0904.0827, 2009)."], "ground_state": {"method": "r²SCAN", "program": "dft", "energy_above_hull_meV_per_atom": 0, "magnetic_order": "antiferromagnetic"}, "notes_on_the_results": {"notes": ["In this method it is a semimetal, whose few free carriers depend on how the Fermi level is smeared. Their plasma energy comes out about 0.8 eV (0.8 across c and 0.9 along c), which is too rough to count as a value, and the plasmon gets none either.", "Up to 8 eV, the mean ε₂ of the transitions between bands has local peaks of 7.5 at 0.6 eV, 21 at 1.6 eV and 9.0 at 4.8 eV. It is already over 1 at 0.3 eV, the lowest energy that is looked at, so no onset is given.", "At 633 nm, depending on the polarisation, the reflectance runs from 41 to 50%, a contrast of 9 points.", "Between 0.5 and 5 eV, a small sphere of it in water absorbs with its most prominent peak at 3.40 eV, where its cross-section for each volume is 31 μm² per μm³ and ε is 0.42 + 5.5i for the polarisation that absorbs most. By 5 eV that cross-section has risen further, to 44. The sphere's plasmon needs ε₁ near −3.5 and a small ε₂.", "From 5.60 eV to 6.72 eV, ε₁ is negative for one polarisation and positive for another, and that is the widest of several such stretches. But to count as hyperbolic it has to be larger in size than ε₂ in both, and no such range is 0.05 eV wide. Within that stretch it comes nearest at 5.77 eV, where ε is 0.95 + 7.4i across c and −1.7 + 8.2i along c.", "The order of its spins splits polarisations that the structure makes alike, so its contrast between polarisations and any hyperbolic range may owe something to that order, and aren't given as values.", "The remaining notes are on the crystal's structure and ground state.", "Its volume ends 5% larger than in the measured structure from which it began, which is beyond the usual error.", "In its magnetic order, a distortion strains the crystal by up to 2.2%, which is averaged out in the structure that is given."]}, "run_times": {"this_property": ["r²SCAN single point with independent-particle optics (10 atoms, 512 k-points, 92 empty bands, spin-polarised): 47 min on 16 vCPUs (AMD EPYC)."]}}